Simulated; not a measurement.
{"step": "O3* → O2* + O*", "covered_by": "CH2CHCH2*, 2 in the cell, or 1.8 a nm²", "face": "Ir(211)", "about": "Part of a network of reactions for the thermal atomic layer deposition of Ir on itself. The slab was cut from the crystal at rev-vdW-DF2's lattice (a = 3.859 Å), and is 8.5 Å thick, with its lowest 50% of atoms held. It has (111) terraces three atoms wide, between (100) steps. In rev-vdW-DF2's tests of this slab with Cl, CO and an adatom, a finer k-mesh than the energies' moved an energy of adsorption by up to 0.008 eV (0.4%), a wider cell (where the site was the same) by 0.009 eV (0.5%), and more held layers by 0.02 eV (1.2%), where the percentages are of those energies' mean size.", "method": "Plane-wave PAW DFT in our DFT code. rev-vdW-DF2 made the structures and vibrations, from starts that learned potentials proposed, and r²SCAN+rVV10, optB88-vdW and RPBE are single points on those structures. optB88-vdW is close kin to rev-vdW-DF2, so their agreement shows little. RPBE has no dispersion, so it binds large fragments too weakly, to the slab and to each other. A star marks what is adsorbed. Energies are electronic, with no zero-point energy unless they say so. PET-MAD ran with D3 dispersion. The slab is Ir72, with its lowest 36 atoms held, in a cell of 1.09 nm² by 25 Å, with a dipole correction. Its k-mesh is 2×2 shifted for structures and 3×3 shifted for energies, which are extrapolated from a Gaussian smearing of 0.2 eV. Each energy had a search for lower electronic states. rev-vdW-DF2's also tested for a magnet, and the other methods have spin only where it found one. In a bond or a structure the slab's atoms are marked (s) and the layer's (l), and z is from the slab's highest atom under the layer alone. Atoms count as bonded within 1.22 times the sum of their covalent radii plus 0.1 Å, and hollows of different stacking aren't told apart. Wavenumbers are with the slab held still, so by the reduced mass the stretch of a bond to one of its atoms is too low, by up to about half where that atom is much the lighter. The layer is held still too, so the stretch of a heavy atom's bond to one of its light atoms can be several times too low. The layer's copies are spectators, and whatever the equation names is added to them. Every structure has that same count, which stay whole on the slab but are arranged anew, and its energy is taken against the layer alone, as its own search arranged it, which needn't be the lowest way. What is added can squeeze the spectators into the rest of a small cell, which can cost more than on a wide face at this coverage. Only a metal atom that is added, bare or in a complex, may bond to spectators, and not if one of its ligands is their like. Any other bond to one counts as another species, and so as another step. Whether such a layer would form, or last at a process's temperature, isn't tested here. Each reactant and product is at its lowest found, in a cell of its own with the whole layer. But O3* was sought by landing the free molecule, so a lower form may lie behind a barrier. A path may pass through such a form, and the values still count from the given one.", "the_layer_alone_in_rev-vdW-DF2": {"copies_by_their_bonds": {"C to 1 Ir (×2); C to 2 Ir": 2}}, "search": "The learned potential PET-MAD began 18 scans and 40 guesses with the bonds half made, tried tops in 64 further arrangements of the spectators, and refined the lowest. DFT tried 3 of its lowest paths, and a lower one may exist. Moves between sites, of the spectators too, are taken to be faster than the step.", "known_errors": ["Against 15 barriers of small molecules on Ru, Rh, Ir and NiAl, derived from measurements (three are those of functionals that match molecular beams, one of them RPBE), the mean absolute error was 0.41 eV (46% of the mean size) in rev-vdW-DF2, 0.50 (55%) in r²SCAN+rVV10, 0.35 (39%) in optB88-vdW and 0.16 (18%) in RPBE. On average rev-vdW-DF2 put the 7 from the gas 0.56 eV (77%) too low, the 5 splittings on the surface 0.29 eV (31%) too low and the 3 recombinations 0.28 eV (22%) too high. In rev-vdW-DF2, 29 differences between them of over 0.2 eV (0.87 on average) were 58% off, and 86% had the right sign. So rev-vdW-DF2 missed our pass mark (0.2 eV and 25%, with differences under 50% off and 85% right in sign). RPBE met it. Trends between faces are barely tested. No measured case had a halogen, a precursor or a large ligand, or was on Mo or a silicide.", "That check is of clean faces. Among spectators only two values were checked, water's binding among O on Ru and CO's barrier to burning among O on Rh (with 0.44 of a layer, against the measured 0.5), and the mean absolute error was 0.18 eV (20% of the mean size) in rev-vdW-DF2, 0.33 (37%) in r²SCAN+rVV10, 0.18 (21%) in optB88-vdW and 0.27 (30%) in RPBE. These are too few for a pass.", "A lower arrangement may exist. A fragment that is no step's reactant has seldom had such a start.", "Of 161 random states and tops on covered faces, a search twice as long from another seed found one lower by over 0.1 eV for 29 (18%), by 1.12 eV at most, and only a higher one for 25. It found one for 1 of the 2 that had none.", "In 14 random cases with no spin in the narrower cells, VASP's r²SCAN+rVV10 gave the saddles' heights over their two ends within 0.008 eV of this program's on average (1.0% of their mean size), and 0.04 eV at worst."], "outcome": "On the lowest proposed path DFT found no saddle, and its start relaxed straight to the products. The top is no stationary point: DFT relaxed it with its reacting coordinates held where PET-MAD's path was highest, and with springs on any other bond within the adsorbate that was about to part.", "top_above_the_reactants_eV": {"covered": {"rev-vdW-DF2": 0.0, "r²SCAN+rVV10": 0.0, "optB88-vdW": -0.01, "RPBE": 0.01, "range": "0.02 eV, of values near zero (0.01 eV without RPBE)"}}, "top_above_the_free_molecule_eV": {"covered": {"rev-vdW-DF2": -3.61, "r²SCAN+rVV10": -3.94, "optB88-vdW": -3.7, "RPBE": -2.78, "range": "1.16 eV, 33% of their mean size (0.33 eV without RPBE)", "signs": "agree"}}, "top_above_the_products_eV": {"covered": {"rev-vdW-DF2": 2.83, "r²SCAN+rVV10": 2.96, "optB88-vdW": 2.86, "RPBE": 2.77, "range": "0.19 eV, 7% of their mean size (0.13 eV without RPBE)"}}, "reaction_energy_eV": {"covered": {"rev-vdW-DF2": -2.83, "r²SCAN+rVV10": -2.95, "optB88-vdW": -2.87, "RPBE": -2.77, "range": "0.18 eV, 6% of their mean size (0.12 eV without RPBE)", "signs": "agree"}}, "entrance": "PET-MAD pressed the molecule through the layer onto the slab and lifted it off in several ways, and DFT relaxed only the highest point of the lowest one or two, with the height of its centre held and springs that keep its bonds from stretching far, which can raise it. A point whose layer then moved by over 0.8 Å is passed over, so the easiest way in may be lower. It lay 5.1 Å from the slab, and at -0.49 eV against the free molecule in rev-vdW-DF2. So no clear barrier over the gas was seen, but the potential may hide one further in.", "rates": {"about": "By transition-state theory, at kT/h over the highest in free energy of the top and the two sides, with no tunnelling, diffusion or count of equivalent paths. Where two fragments meet, a constant is per site, and is to be multiplied by both coverages. The adsorbate's atoms vibrate harmonically on a rigid slab, with imaginary modes and those under 50 cm⁻¹ raised to that, which understates the entropy of what is loosely bound. They leave out the layer's own vibrations and the entropy of its arrangements.", "°C": [200, 300, 400], "forward": {"rev-vdW-DF2_zero_point_change_to_the_top_eV": 0.0, "rev-vdW-DF2_prefactor_over_the_top_at_300_°C_per_s": "1.4e+12", "log10_rate_constant_per_s": {"rev-vdW-DF2": [12.2, 12.2, 12.2], "r²SCAN+rVV10": [12.1, 12.1, 12.1], "optB88-vdW": [12.2, 12.2, 12.2], "RPBE": [12.1, 12.1, 12.1], "range": [0.1, 0.1, 0.1], "range_without_RPBE": [0.1, 0.1, 0.1]}}, "backward": {"rev-vdW-DF2_zero_point_change_to_the_top_eV": -0.03, "rev-vdW-DF2_prefactor_over_the_top_at_300_°C_per_s": "3.2e+13", "log10_rate_constant_per_s": {"rev-vdW-DF2": [-16.3, -11.1, -7.4], "r²SCAN+rVV10": [-17.7, -12.2, -8.4], "optB88-vdW": [-16.7, -11.4, -7.6], "RPBE": [-15.7, -10.6, -7.0], "range": [2.0, 1.6, 1.4], "range_without_RPBE": [1.4, 1.1, 1.0]}}, "from_the_gas": {"about": "Of an ideal gas that is trapped at every collision, and then either leaves or takes this step, on 15 sites a nm². It assumes a free way to where the path begins, which may be a ready hole in the layer, so the real chance may be orders of magnitude lower.", "collisions_per_site_and_s_at_10_Pa": [12000.0, 11000.0, 9800.0], "log10_chance_per_collision_if_the_way_in_is_free": {"rev-vdW-DF2": [0.0, 0.0, 0.0], "r²SCAN+rVV10": [0.0, 0.0, 0.0], "optB88-vdW": [0.0, 0.0, 0.0], "RPBE": [0.0, 0.0, 0.0], "range": [0.0, 0.0, 0.0], "range_without_RPBE": [0.0, 0.0, 0.0]}}}, "in_rev-vdW-DF2": {"apart": {"O3*": "O to 1 Ir (×2)", "O*": "O to 2 Ir", "O2*": "O to 1 Ir (×2)"}, "along_the_path": {"top": {"eV_against_the_top_on_the_structures_mesh": 0.0, "parting_O1–O2_Å": 1.38, "bonded": "O to 1 Ir (×2)"}, "after": {"eV_against_the_top_on_the_structures_mesh": -0.56, "parting_O1–O2_Å": 2.73, "bonded": "O to 1 Ir (×2)"}}, "at_the_top": {"bonds_to_the_slab_Å": {"O1–Ir(s)": [1.96], "O3–Ir(s)": [1.9]}, "own_bonds_Å": {"O1–O2": 1.38, "O2–O3": 1.52}, "bader_charge_e": -0.86, "bader_charges_e": {"O1": -0.39, "O2": -0.02, "O3": -0.45}, "work_function_eV": {"the_layer_alone": 4.35, "with_it": 4.91}, "wavenumbers_cm-1": "303i 48 87 181 207 429 521 571 780", "to_the_nearest_spectators_Å": ["O1–H(l) 2.12", "O3–H(l) 2.17"], "structure_Å": "O1 0.00 0.00 1.94; O2 -1.20 0.26 2.57; O3 -1.91 1.43 1.91; Ir(s) 0.12 -0.24 0.00; Ir(s) -2.02 1.53 0.02; H(l) 1.37 -1.49 2.58; H(l) -3.09 3.17 2.47"}}, "notes": ["On the clean face's lowest proposed path DFT found no saddle, as it only falls towards the products, so there is no top to compare."], "doubts": ["Some of these results are doubtful; see the notes after them."], "notes_on_the_results": {"doubts": ["O3* has an imaginary mode, of 188i cm⁻¹, so a lower structure may lie near.", "In rev-vdW-DF2 4 of 6 starts of O3* didn't stay as they were. The lowest of those became O2* + O*, 1.30 eV below the given state, which may be short-lived.", "On PET-MAD 41 of 56 starts of O3* broke up, so it may split where it reaches the slab, as most of those starts put it in a ready hole in the layer. Its state is only the lowest that stayed whole."]}, "run_times": ["a search for a fragment's layers with the learned potential PET-MAD (136 atoms): 4,141 s on 16 vCPUs (AMD EPYC).", "anneals by molecular dynamics, and relaxations with a learned potential, and not DFT (88 atoms): 62 s on one shared H100.", "relaxations with a learned potential, and not DFT (88 atoms): 2 s on one shared H100.", "rev-vdW-DF2 relaxation of a slab in our DFT code, 4 runs (88 atoms): 135 to 250 s each on 16 vCPUs (AMD EPYC).", "rev-vdW-DF2 single point on a slab in our DFT code, with a search for lower electronic states, 4 runs (88 to 91 atoms): 65 to 674 s each on 16 vCPUs (AMD EPYC, Intel Xeon).", "a search for a fragment's poses with the learned potential PET-MAD (75 atoms): 863 s on 16 vCPUs (AMD EPYC).", "a search for a step's saddles with the learned potential PET-MAD, 2 runs (75 to 91 atoms): 1,674 to 1,756 s each on 16 vCPUs (AMD EPYC, Intel Xeon).", "a search for a fragment's poses among spectators with the learned potential PET-MAD (91 atoms): 1,216 s on 16 vCPUs (Intel Xeon).", "rev-vdW-DF2 search for a saddle and its ends in our DFT code, with the learned potential PET-MAD choosing the steps (91 atoms): 1,424 s on 16 vCPUs (AMD EPYC).", "r²SCAN+rVV10 single point on a slab in our DFT code, with a search for lower electronic states, 2 runs (88 to 91 atoms): 243 to 395 s each on 16 vCPUs (AMD EPYC, Intel Xeon).", "optB88-vdW single point on a slab in our DFT code, with a search for lower electronic states, 2 runs (88 to 91 atoms): 70 to 123 s each on 16 vCPUs (AMD EPYC, Intel Xeon).", "RPBE single point on a slab in our DFT code, with a search for lower electronic states, 2 runs (88 to 91 atoms): 40 to 67 s each on 16 vCPUs (AMD EPYC, Intel Xeon).", "rev-vdW-DF2 force constants of an adsorbate by finite differences in our DFT code (91 atoms): 382 s on 16 vCPUs (AMD EPYC)."]}